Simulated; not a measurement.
{"material": "amorphous SiO₂/largely crystalline HfO₂ with an oxide layer of 75% Sr and 25% Pr", "family": "dipole layers between amorphous silica and largely crystalline hafnia", "design": {"dopant": "Sr", "codopant": "Pr", "share": 25}, "added_cations_1e14_per_cm2": {"Pr": 1.81, "Sr": 5.44}, "method": "Learned potentials made this structure. NEP89 quenched the two films, and PET-MAD relaxed them, and then, with every mass set to 25 u, melted the middle of the stack at 5000 K, held it at 3200 K for 4.5 ps, cooled it to 1400 K in 9 ps and then to 100 K, and relaxed it. r²SCAN in our DFT code at 500 eV (PAW, Γ point, dipole correction) then relaxed it for up to 12 steps, towards 0.12 eV/Å. Atoms tagged 0 stayed where the potentials put them, and those tagged 2 moved as one body. The undoped stacks' and crystalline oxides' values were calculated beforehand in our DFT code, with the same PAW files. A threshold shift is the vacuum step of a blank, which is the same stack with a layer of HfO₂, less this stack's. The learned potential is poor for open 4f shells, so it melted La in place of Pr, and only the DFT relaxation tells the two apart. There Pr is trivalent, with its 4f electrons held in the core, so their levels are left out of the gap.", "check_against_measurements": "This method missed its check: for six elements, differences between mean shifts were 0.32 V off, where 0.25 was allowed and predicting no change gives 0.44. That supports a large change's direction, and not its size. The other quantities are unchecked. No measured shift was compared for Pr. Measured with Sr alone, in other stacks: the most negative of five caps of unknown dose (Kirsch et al., Applied Physics Letters, 2008), whose shifts were 0.25 to 0.6 V in size (Sivasubramani et al., VLSI Symposium 2007).", "limits": "There is no silicon channel, gate metal or fixed charge, and the layer was put at the interface by hand. The potentials have no explicit long-range electrostatics. PET-MAD's energies favour large dipoles more than r²SCAN's do, so it probably exaggerates differences between layers. The slab's free faces can set its gap. The melt's height is fixed by an assumed volume for each oxide, which the added thickness mostly repeats.", "note": "This is one small glass. Its step scatters from glass to glass by 0.6 to 1.2 V, depending on the layer, so only the mean of many is a prediction. A state's shares are as our DFT code divides it among the atoms, and another division would give other shares.", "caution": "Some of these results are doubtful; see the notes after them.", "zero_of_the_shifts": "The blank only adds HfO₂ to HfO₂, which should shift nothing, yet its vacuum step lies 0.26 ± 0.05 V from that of the stack with no layer, for an unknown cause. So the zero of these shifts is unsure by about that much, and those from the blank were mostly more negative than the measured ones.", "threshold_shift_of_all_cells_V": {"mean": -0.888, "standard_error": 0.077, "cells": 127, "mean_from_the_stack_with_no_layer": -0.621}, "r2SCAN": {"vacuum_step_hafnia_less_silica_eV": -0.239, "slab_gap_eV": 4.068, "highest_filled_state_shares": {"O": 0.95, "Si": 0.0, "Hf": 0.04, "Pr": 0.0, "Sr": 0.0}, "lowest_empty_state_shares": {"O": 0.57, "Si": 0.08, "Hf": 0.26, "Pr": 0.04, "Sr": 0.05}, "threshold_shift_V": -1.222, "largest_force_left_eV_per_angstrom": 0.61, "dopants": {"Pr": {"effective_coordination_number": 5.32, "oxygen_bond_angstrom": 2.426, "share_of_its_oxygens_on_Si": 0.92, "share_of_its_oxygens_on_Hf": 0.08}, "Sr": {"effective_coordination_number": 5.48, "oxygen_bond_angstrom": 2.566, "share_of_its_oxygens_on_Si": 0.72, "share_of_its_oxygens_on_Hf": 0.44}}, "Si_O_Si_bridges": 40, "oxygens_on_one_Si": 16, "O_O_bonds": 0}, "structure_from_the_learned_potentials": {"cell_angstrom": [10.5, 10.5, 29.0], "elements": "O Si O O O O O O O O O O O Si Si Si O O Si Si O O O O Si Si O Si Si O Si O Si O O O O Si O Si Si O O O Si O O O O O Si O O O O O O O Si O Si O Si O O Si Si Si Si O O O Hf O O Hf Hf O O O O O O O O O O O O Hf O O O Hf O Hf O O O O O O Hf O Hf O O Hf Hf Hf O O Hf O O O Hf Hf O O O O Hf O Hf Hf O Hf O Hf O Hf O O Hf Hf O O O Hf O O O Hf Pr Sr Sr O O Sr Sr O Pr O O O O O Sr Sr O", "tags": "01100111000100001100110111110001100100111000001010010110000111100011001111121122222111212221111211212221112211212222112211212122112221122211121211111111111111111", "positions_angstrom": [[9.02, 7.674, 5.988], [8.518, 3.391, 15.185], [3.431, 6.846, 10.769], [6.569, 7.898, 8.597], [5.704, 0.952, 7.639], [10.233, 0.163, 15.818], [9.985, 5.242, 12.492], [2.537, 1.947, 9.365], [7.184, 9.766, 6.05], [5.627, 4.313, 5.422], [6.888, 3.154, 7.306], [1.291, 3.623, 11.213], [9.786, 10.264, 5.947], [10.114, 6.482, 6.326], [3.222, 9.884, 6.268], [6.782, 3.162, 5.678], [3.299, 1.488, 13.782], [3.675, 2.368, 16.413], [4.653, 4.762, 6.687], [9.652, 3.538, 5.962], [5.776, 5.884, 10.305], [1.004, 6.229, 10.538], [3.261, 10.345, 7.82], [5.782, 2.508, 9.717], [4.942, 6.785, 11.412], [2.404, 6.197, 9.663], [1.89, 9.958, 10.117], [0.373, 9.259, 15.358], [9.175, 4.836, 8.584], [6.327, 1.685, 5.187], [5.993, 0.391, 6.115], [7.213, 9.986, 10.292], [4.322, 0.379, 13.263], [0.166, 2.249, 5.821], [3.303, 5.57, 6.263], [9.044, 3.922, 18.383], [5.41, 5.811, 7.653], [2.508, 6.942, 6.68], [4.916, 0.803, 11.767], [5.201, 2.325, 11.248], [7.758, 8.798, 9.285], [2.224, 7.022, 8.272], [3.272, 8.268, 6.187], [9.987, 6.098, 7.918], [8.67, 9.215, 6.478], [1.891, 0.118, 5.646], [8.153, 7.867, 10.647], [4.352, 3.371, 7.524], [6.211, 3.045, 12.271], [10.084, 5.055, 5.515], [0.534, 0.724, 6.35], [9.609, 4.417, 10.083], [1.067, 7.062, 5.968], [3.622, 9.36, 13.197], [5.416, 6.09, 12.779], [8.748, 9.251, 8.1], [8.274, 3.358, 5.106], [9.363, 3.619, 7.545], [5.638, 2.512, 8.112], [3.832, 3.206, 11.265], [7.051, 8.868, 11.528], [2.1, 7.267, 13.821], [0.265, 4.879, 11.161], [4.597, 10.316, 5.547], [0.81, 0.624, 7.979], [6.348, 6.304, 8.853], [2.581, 3.27, 10.258], [2.987, 8.428, 14.449], [2.168, 0.381, 8.869], [7.698, 5.417, 8.848], [5.541, 8.28, 11.34], [2.723, 4.645, 9.347], [0.449, 7.707, 18.416], [0.08, 9.11, 19.909], [7.41, 9.121, 19.903], [1.989, 0.911, 23.461], [1.956, 10.47, 19.692], [3.78, 6.314, 20.083], [3.738, 7.31, 23.893], [3.738, 10.117, 23.834], [7.237, 10.119, 23.841], [7.24, 2.06, 23.892], [3.739, 4.867, 23.839], [5.619, 1.29, 18.1], [7.206, 3.825, 20.196], [5.443, 6.605, 18.075], [8.979, 4.914, 21.885], [0.225, 8.009, 16.404], [8.988, 7.635, 22.078], [8.988, 0.913, 23.464], [5.487, 10.162, 21.88], [7.216, 1.168, 20.07], [9.005, 1.33, 18.238], [5.502, 0.027, 19.742], [0.3, 6.298, 19.947], [1.989, 6.162, 23.466], [7.177, 6.351, 19.916], [5.302, 9.127, 18.293], [8.978, 10.163, 21.879], [7.456, 2.91, 16.375], [7.237, 4.87, 23.847], [5.488, 4.914, 21.884], [5.49, 0.912, 23.465], [5.452, 3.824, 18.249], [5.508, 5.167, 19.747], [1.75, 1.292, 18.1], [3.739, 2.058, 23.891], [0.24, 3.498, 22.366], [0.19, 2.576, 18.684], [2.025, 5.131, 19.768], [1.986, 4.909, 21.883], [5.549, 0.361, 14.384], [3.741, 8.748, 22.362], [1.99, 2.383, 22.074], [5.489, 7.635, 22.08], [1.986, 10.158, 21.878], [3.755, 7.73, 18.667], [8.955, 5.351, 19.769], [0.237, 10.117, 23.831], [0.24, 7.31, 23.891], [3.717, 9.03, 20.279], [1.908, 3.79, 18.251], [0.239, 8.747, 22.361], [10.149, 8.821, 13.977], [7.239, 3.503, 22.368], [8.95, 0.119, 19.855], [7.24, 7.311, 23.894], [3.74, 3.499, 22.365], [0.294, 3.797, 20.286], [7.246, 2.624, 18.44], [0.241, 2.058, 23.89], [8.988, 6.164, 23.469], [5.491, 2.385, 22.079], [9.002, 6.969, 18.288], [7.093, 7.832, 18.293], [5.49, 6.163, 23.469], [8.989, 2.387, 22.077], [0.238, 4.868, 23.836], [7.386, 8.614, 16.464], [3.707, 2.614, 18.355], [3.711, 1.052, 19.769], [1.989, 7.632, 22.076], [3.714, 3.794, 20.206], [7.238, 8.752, 22.365], [8.076, 10.459, 14.816], [5.393, 2.869, 14.804], [0.081, 6.069, 14.772], [10.072, 3.696, 15.558], [0.235, 1.144, 20.158], [1.212, 8.604, 11.855], [1.471, 1.919, 15.347], [7.797, 4.77, 14.474], [7.554, 4.801, 12.151], [2.164, 9.07, 18.239], [1.999, 9.586, 15.171], [2.106, 6.531, 18.176], [7.388, 8.988, 13.062], [4.114, 8.093, 15.538], [6.216, 7.281, 14.818], [4.239, 10.408, 16.467], [8.365, 2.164, 14.116]]}, "structure_after_r2SCAN": {"cell_angstrom": [10.5, 10.5, 29.0], "elements": "O Si O O O O O O O O O O O Si Si Si O O Si Si O O O O Si Si O Si Si O Si O Si O O O O Si O Si Si O O O Si O O O O O Si O O O O O O O Si O Si O Si O O Si Si Si Si O O O Hf O O Hf Hf O O O O O O O O O O O O Hf O O O Hf O Hf O O O O O O Hf O Hf O O Hf Hf Hf O O Hf O O O Hf Hf O O O O Hf O Hf Hf O Hf O Hf O Hf O O Hf Hf O O O Hf O O O Hf Pr Sr Sr O O Sr Sr O Pr O O O O O Sr Sr O", "tags": "01100111000100001100110111110001100100111000001010010110000111100011001111121122222111212221111211212221112211212222112211212122112221122211121211111111111111111", "positions_angstrom": [[9.02, 7.674, 5.988], [8.28, 4.398, 15.005], [3.435, 6.712, 10.698], [6.569, 7.898, 8.597], [5.704, 0.952, 7.639], [9.765, 1.102, 15.382], [10.162, 5.407, 12.523], [2.553, 1.931, 9.397], [7.184, 9.766, 6.05], [5.627, 4.313, 5.422], [6.888, 3.154, 7.306], [1.3, 3.653, 11.214], [9.786, 10.264, 5.947], [10.114, 6.482, 6.326], [3.222, 9.884, 6.268], [6.782, 3.162, 5.678], [2.978, 2.068, 13.406], [2.981, 3.754, 15.72], [4.653, 4.762, 6.687], [9.652, 3.538, 5.962], [5.867, 5.967, 10.364], [0.968, 6.285, 10.475], [3.261, 10.345, 7.82], [5.903, 2.629, 9.666], [4.889, 6.806, 11.408], [2.361, 6.179, 9.624], [1.84, 9.94, 10.084], [-0.13, 10.235, 14.766], [9.175, 4.836, 8.584], [6.327, 1.685, 5.187], [5.993, 0.391, 6.115], [6.904, 10.151, 10.037], [4.132, 1.001, 13.105], [0.166, 2.249, 5.821], [3.303, 5.57, 6.263], [8.345, 5.385, 17.705], [5.41, 5.811, 7.653], [2.508, 6.942, 6.68], [4.832, 1.141, 11.618], [5.243, 2.641, 11.139], [7.658, 8.918, 9.249], [2.224, 7.022, 8.272], [3.272, 8.268, 6.187], [9.987, 6.098, 7.918], [8.67, 9.215, 6.478], [1.891, 0.118, 5.646], [8.073, 8.232, 10.744], [4.352, 3.371, 7.524], [6.208, 3.363, 12.164], [10.084, 5.055, 5.515], [0.534, 0.724, 6.35], [9.604, 4.483, 10.115], [1.067, 7.062, 5.968], [3.661, 9.918, 13.266], [5.202, 6.209, 12.86], [8.748, 9.251, 8.1], [8.274, 3.358, 5.106], [9.363, 3.619, 7.545], [5.638, 2.512, 8.112], [3.884, 3.529, 11.048], [6.754, 9.211, 11.414], [1.707, 8.068, 13.633], [0.308, 4.94, 11.159], [4.597, 10.316, 5.547], [0.81, 0.624, 7.979], [6.348, 6.304, 8.853], [2.546, 3.32, 10.183], [2.498, 9.292, 14.281], [2.168, 0.381, 8.869], [7.698, 5.417, 8.848], [5.381, 8.342, 11.288], [2.512, 4.626, 9.186], [-0.137, 9.106, 17.832], [-0.525, 10.568, 19.269], [6.806, 10.565, 19.357], [1.387, 2.388, 22.801], [1.338, 11.898, 19.029], [3.207, 7.731, 19.347], [3.136, 8.787, 23.233], [3.136, 11.594, 23.174], [6.634, 11.596, 23.181], [6.637, 3.537, 23.232], [3.136, 6.344, 23.179], [4.943, 2.706, 17.472], [6.584, 5.245, 19.563], [4.973, 7.958, 17.423], [8.376, 6.391, 21.225], [-0.303, 8.974, 15.775], [8.385, 9.112, 21.418], [8.385, 2.39, 22.804], [4.884, 11.639, 21.22], [6.588, 2.588, 19.431], [8.365, 2.742, 17.608], [4.859, 1.424, 19.109], [-0.259, 7.759, 19.358], [1.386, 7.639, 22.806], [6.592, 7.766, 19.358], [4.769, 10.516, 17.662], [8.375, 11.64, 21.219], [6.898, 4.009, 15.775], [6.634, 6.347, 23.187], [4.885, 6.391, 21.224], [4.887, 2.389, 22.805], [4.855, 5.237, 17.547], [4.921, 6.577, 19.084], [1.17, 2.668, 17.396], [3.136, 3.535, 23.231], [-0.363, 4.975, 21.706], [-0.417, 4.009, 17.871], [1.431, 6.544, 19.116], [1.384, 6.386, 21.223], [5.242, 1.34, 14.26], [3.138, 10.225, 21.702], [1.387, 3.86, 21.414], [4.886, 9.112, 21.42], [1.383, 11.635, 21.218], [3.174, 9.1, 17.884], [8.388, 6.763, 19.141], [-0.366, 11.594, 23.171], [-0.363, 8.787, 23.231], [3.128, 10.47, 19.583], [1.332, 5.231, 17.569], [-0.363, 10.224, 21.701], [9.668, 9.956, 13.342], [6.636, 4.98, 21.708], [8.38, 1.579, 19.225], [6.638, 8.788, 23.234], [3.137, 4.976, 21.705], [-0.347, 5.258, 19.559], [6.606, 3.989, 17.868], [-0.362, 3.536, 23.23], [8.385, 7.641, 22.809], [4.888, 3.862, 21.419], [8.429, 8.384, 17.753], [6.532, 9.225, 17.814], [4.887, 7.64, 22.809], [8.386, 3.864, 21.417], [-0.365, 6.345, 23.176], [6.913, 9.816, 15.932], [3.099, 4.037, 17.687], [3.078, 2.495, 19.11], [1.386, 9.109, 21.416], [3.127, 5.218, 19.532], [6.636, 10.229, 21.705], [7.65, 11.379, 14.333], [4.809, 4.021, 14.282], [-0.054, 6.753, 14.897], [9.771, 4.42, 15.698], [-0.352, 2.601, 19.449], [0.458, 8.786, 11.566], [0.885, 2.828, 14.63], [8.041, 5.89, 14.309], [7.724, 5.068, 12.166], [1.546, 10.464, 17.577], [1.484, 10.556, 14.554], [1.476, 7.891, 17.521], [6.888, 9.667, 12.903], [3.317, 9.079, 15.66], [5.577, 8.3, 14.652], [3.482, 11.769, 15.991], [8.397, 3.359, 13.736]]}, "notes_on_the_results": {"known_limit": "Where our DFT code holds a lanthanide's 4f shell in the core, it uses pslibrary's PAW files with an added f projector. That projector was set by agreement with VASP, so a repeat in VASP isn't wholly independent. "}, "run_times": ["melt and quench of 2 cells with the learned potential PET-MAD, 64 runs (161 atoms): 2,069 to 5,123 s each on 4 vCPUs (AMD EPYC, Intel Xeon).", "r²SCAN relaxation in our DFT code, 127 runs (161 atoms): 134 to 1,292 s each on 16 vCPUs (AMD EPYC, Intel Xeon).", "HSE06 single point in our DFT code, 4 runs (161 atoms): 418 to 782 s each on 16 vCPUs (AMD EPYC, Intel Xeon)."]}